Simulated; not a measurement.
{"formula": "Y2CuIn3", "space_group": "Cm", "property": "plasma frequency and Fermi velocity", "method": {"name": "r²SCAN", "program": "The DFT code and BoltzTraP2 26.3.1", "known_error": "In our tests on 28 metals, its plasma frequencies missed the measured ones by 13% in the median and were mostly too high, most of all in the magnets Fe and FeSn, at 1.7 and 2.6 times the measured."}, "notes": ["BoltzTraP2 interpolated the bands from 1166 irreducible k-points. The sums over the Fermi surface are at 300 K, without spin–orbit coupling. The plasma frequency is Drude's, unscreened. All electrons are taken to have one mean free path λ, which isn't calculated. Correlations that make electrons heavier are left out.", "These are the figures of the magnetic order that is given, and can change much with that order."], "caution": "The crystal's structure or ground state is in some doubt; see the notes after the results.", "values": {"plasma_frequency_eV": 3.33, "rms_fermi_velocity_1e5_m_per_s": 4.6, "resistivity_times_mean_free_path_1e-16_ohm_m2": 21.9, "lowest_plasma_frequency_eV": 3.08, "highest_plasma_frequency_eV": 3.71, "resistivity_times_mean_free_path_along_best_axis_1e-16_ohm_m2": 18.2, "resistivity_times_mean_free_path_along_worst_axis_1e-16_ohm_m2": 24.4, "spin_polarisation_of_current_percent": 13}, "structure": {"cell": {"a": 10.888, "b": 4.706, "c": 7.361, "beta": 131.69}, "sites": [["Y", "2a", 0, 0, 0], ["Y", "2a", 0.0598, 0, 0.5554], ["Cu", "2a", 0.3512, 0, 0.5378], ["In", "2a", 0.3635, 0, 0.1649], ["In", "2a", 0.6665, 0, 0.9285], ["In", "2a", 0.708, 0, 0.4193]], "relaxed_in": "r²SCAN", "starting_structure": "a calculated one from the Alexandria database"}, "ground_state": {"method": "r²SCAN", "program": "dft", "energy_above_hull_meV_per_atom": 33, "magnetic_order": "ferromagnetic"}, "notes_on_the_results": {"notes": ["The plasma frequency is 3.71 eV at 10° from the normal to the bc plane, 3.15 along b and 3.08 at 10° from c, with a root mean square of 3.33.", "The resistivity times λ is 18.2 × 10⁻¹⁶ Ω m² at 12° from the normal to the bc plane, 24.3 at 12° from c and 24.4 along b, with a harmonic mean of 21.9.", "The mean plasma frequency is 2.50 eV for the majority spin and 2.19 eV for the minority spin, which add in squares. In these sums the two spins have 0.28 and 0.19 states per eV and atom, with root-mean-square velocities of 4.49 and 4.77 × 10⁵ m/s. With one relaxation time, the current's spin polarisation is 13%, in favour of the majority spin.", "The remaining notes are on the crystal's structure and ground state.", "Another structure of this formula, one built by analogy with a form of Y₂CuGa₃, in space group P3m1, lies 26 meV per atom below the crystal.", "DFT often gives a metal weak moments that the real one lacks, so this one's may not be real."]}, "run_times": {"this_property": ["r²SCAN single point with band energies, 5 runs (6 atoms, 648 k-points, spin-polarised): from 29 s (bands at 157 k-points) to 2.5 min (bands at 320 k-points) on 16 vCPUs, summing to 6.6 min.", "BoltzTraP2, band interpolation and Boltzmann transport, 3 runs (6 atoms, 9 bands): from 4 s (157 irreducible k-points) to 11 s (1,166 irreducible k-points) on 4 vCPUs (AMD EPYC), summing to 19 s.", "Together these used 1.8 vCPU-hours."]}}